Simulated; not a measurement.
{"formula": "NdCuW2O8", "space_group": "P-1", "property": "shifts of the vibrations at Γ with pressure", "method": {"name": "harmonic modes at Γ, from force constants by perturbation theory in r²SCAN, in cells with 2% less and more volume, with the shape and atoms relaxed", "program": "Our DFT code, with our own scripts for the modes and their slopes", "known_error": "In our tests on 14 insulators without moments, half of 62 measured slopes, all under 10 cm⁻¹ per GPa, were met within 0.4, and nine in ten within 1.1."}, "notes": ["A Grüneisen parameter is −d ln ν/d ln V, and a slope is that times the frequency over the bulk modulus, both at zero pressure and 0 K.", "In our tests, two codes' Grüneisen parameters differed by up to 0.15 for lines above 170 cm⁻¹, and mostly by up to 0.4 for those from 90 to 150, and none under 90 was compared. For a line near 90 cm⁻¹ that pressure softens fast, they were −5.9 and −4.4.", "Polar modes are taken at their transverse frequencies.", "The cell's angles change too, so the axes' changes needn't add up to the volume's.", "Wavevectors q are in the reciprocal axes of the conventional cell.", "Our tests of these vibrations against measurement had no crystal with a partly filled 4f shell in the core.", "The values leave out spin–orbit coupling.", "The remaining notes are on the crystal's structure and ground state.", "Nd is calculated as trivalent, with its 4f electrons held in the core, so their moment and levels are left out. Its PAW file is pslibrary's, regenerated with an added f projector that was set by agreement with VASP.", "r²SCAN binds monovalent Cu in oxides too weakly against divalent Cu and the metal, by about 0.1 eV for each Cu atom in our test against measurement. So it makes Cu₂O unstable against CuO and Cu, though the real one is stable.", "r²SCAN puts Cu's and Ag's filled d levels too high, so such a compound's gap is typically 0.8 to 1.5 eV too narrow, and can close.", "The ground state's values with spin–orbit coupling are our DFT code's without it, plus the changes that VASP finds in r²SCAN, since our DFT code can't add it with our PAW files that hold 4f electrons in the core."], "caution": "Some of these results are doubtful; see the notes after them.", "structure": {"cell": {"a": 4.984, "b": 6.048, "c": 6.256, "alpha": 109.22, "beta": 92.51, "gamma": 111.18}, "sites": [["Nd", "1a", 0, 0, 0], ["Cu", "1f", 0.5, 0, 0.5], ["W", "2i", 0.2435, 0.4772, 0.6652], ["O", "2i", 0.0266, 0.6879, 0.66], ["O", "2i", 0.0126, 0.2579, 0.7756], ["O", "2i", 0.4641, 0.2976, 0.5224], ["O", "2i", 0.5068, 0.2759, 0.0836]], "relaxed_in": "r²SCAN", "starting_structure": "a calculated one from the Materials Project"}, "values": {"highest_mode_slope_cm-1_per_GPa": 1.6, "highest_mode_gruneisen_parameter": 0.14, "least_gruneisen_parameter_of_modes_from_50_cm-1": -4.9, "modes": [{"frequency_cm-1": 52, "symmetry": "Au", "allowed_in": "infrared", "gruneisen_parameter": -4.6, "slope_cm-1_per_GPa": -3.0, "kinetic_energy_and_motion": "Cu 72%, Nd 18%"}, {"frequency_cm-1": 70, "symmetry": "Au", "allowed_in": "infrared", "gruneisen_parameter": -4.9, "slope_cm-1_per_GPa": -4.3, "kinetic_energy_and_motion": "Nd 52%, W 19%, Cu 16%"}, {"frequency_cm-1": 101, "symmetry": "Au", "allowed_in": "infrared", "gruneisen_parameter": 0.0, "slope_cm-1_per_GPa": 0.0, "kinetic_energy_and_motion": "Cu 87%"}, {"frequency_cm-1": 105, "symmetry": "Ag", "allowed_in": "Raman", "gruneisen_parameter": 0.5, "slope_cm-1_per_GPa": 0.7, "kinetic_energy_and_motion": "W 80%, O 20%"}, {"frequency_cm-1": 127, "symmetry": "Au", "allowed_in": "infrared", "gruneisen_parameter": 1.2, "slope_cm-1_per_GPa": 2.0, "kinetic_energy_and_motion": "Nd 63%, O 23%"}, {"frequency_cm-1": 128, "symmetry": "Ag", "allowed_in": "Raman", "gruneisen_parameter": 0.7, "slope_cm-1_per_GPa": 1.1, "kinetic_energy_and_motion": "O 66%, W 34%"}, {"frequency_cm-1": 131, "symmetry": "Au", "allowed_in": "infrared", "gruneisen_parameter": 1.0, "slope_cm-1_per_GPa": 1.7, "kinetic_energy_and_motion": "Nd 66%, W 17%"}, {"frequency_cm-1": 147, "symmetry": "Ag", "allowed_in": "Raman", "gruneisen_parameter": 1.2, "slope_cm-1_per_GPa": 2.2, "kinetic_energy_and_motion": "W 53%, O 47%"}, {"frequency_cm-1": 195, "symmetry": "Au", "allowed_in": "infrared", "gruneisen_parameter": 0.65, "slope_cm-1_per_GPa": 1.6, "kinetic_energy_and_motion": "O 73%, Cu 19%"}, {"frequency_cm-1": 207, "symmetry": "Au", "allowed_in": "infrared", "gruneisen_parameter": 1.06, "slope_cm-1_per_GPa": 2.7, "kinetic_energy_and_motion": "O 60%, Cu 24%"}, {"frequency_cm-1": 212, "symmetry": "Ag", "allowed_in": "Raman", "gruneisen_parameter": -0.22, "slope_cm-1_per_GPa": -0.6, "kinetic_energy_and_motion": "O 81%, W 19%"}, {"frequency_cm-1": 225, "symmetry": "Ag", "allowed_in": "Raman", "gruneisen_parameter": 0.76, "slope_cm-1_per_GPa": 2.1, "kinetic_energy_and_motion": "W 74%, O 26%"}, {"frequency_cm-1": 228, "symmetry": "Au", "allowed_in": "infrared", "gruneisen_parameter": 0.63, "slope_cm-1_per_GPa": 1.8, "kinetic_energy_and_motion": "O 92%"}, {"frequency_cm-1": 253, "symmetry": "Ag", "allowed_in": "Raman", "gruneisen_parameter": 0.01, "slope_cm-1_per_GPa": 0.0, "kinetic_energy_and_motion": "O 99%"}, {"frequency_cm-1": 266, "symmetry": "Au", "allowed_in": "infrared", "gruneisen_parameter": -0.03, "slope_cm-1_per_GPa": -0.1, "kinetic_energy_and_motion": "O 70%, W 19%"}, {"frequency_cm-1": 295, "symmetry": "Au", "allowed_in": "infrared", "gruneisen_parameter": -0.04, "slope_cm-1_per_GPa": -0.1, "kinetic_energy_and_motion": "O 68%, W 19%"}, {"frequency_cm-1": 301, "symmetry": "Ag", "allowed_in": "Raman", "gruneisen_parameter": 0.18, "slope_cm-1_per_GPa": 0.7, "kinetic_energy_and_motion": "O 97%"}, {"frequency_cm-1": 328, "symmetry": "Au", "allowed_in": "infrared", "gruneisen_parameter": 0.16, "slope_cm-1_per_GPa": 0.6, "kinetic_energy_and_motion": "O 86%"}, {"frequency_cm-1": 329, "symmetry": "Ag", "allowed_in": "Raman", "gruneisen_parameter": 0.63, "slope_cm-1_per_GPa": 2.6, "kinetic_energy_and_motion": "O 88%"}, {"frequency_cm-1": 378, "symmetry": "Ag", "allowed_in": "Raman", "gruneisen_parameter": 0.62, "slope_cm-1_per_GPa": 3.0, "kinetic_energy_and_motion": "O 96%"}, {"frequency_cm-1": 393, "symmetry": "Au", "allowed_in": "infrared", "gruneisen_parameter": 0.45, "slope_cm-1_per_GPa": 2.2, "kinetic_energy_and_motion": "O 97%"}, {"frequency_cm-1": 421, "symmetry": "Au", "allowed_in": "infrared", "gruneisen_parameter": 1.4, "slope_cm-1_per_GPa": 7.4, "kinetic_energy_and_motion": "O 92%; stretches W–O"}, {"frequency_cm-1": 455, "symmetry": "Au", "allowed_in": "infrared", "gruneisen_parameter": 0.39, "slope_cm-1_per_GPa": 2.2, "kinetic_energy_and_motion": "O 76%, Cu 19%"}, {"frequency_cm-1": 475, "symmetry": "Ag", "allowed_in": "Raman", "gruneisen_parameter": 0.52, "slope_cm-1_per_GPa": 3.1, "kinetic_energy_and_motion": "O 98%"}, {"frequency_cm-1": 557, "symmetry": "Ag", "allowed_in": "Raman", "gruneisen_parameter": 0.76, "slope_cm-1_per_GPa": 5.3, "kinetic_energy_and_motion": "O 100%; stretches W–O"}, {"frequency_cm-1": 580, "symmetry": "Au", "allowed_in": "infrared", "gruneisen_parameter": 0.71, "slope_cm-1_per_GPa": 5.2, "kinetic_energy_and_motion": "O 91%; stretches W–O"}, {"frequency_cm-1": 674, "symmetry": "Ag", "allowed_in": "Raman", "gruneisen_parameter": 1.05, "slope_cm-1_per_GPa": 8.9, "kinetic_energy_and_motion": "O 98%; stretches W–O"}, {"frequency_cm-1": 749, "symmetry": "Au", "allowed_in": "infrared", "gruneisen_parameter": 0.26, "slope_cm-1_per_GPa": 2.5, "kinetic_energy_and_motion": "O 91%; stretches W–O and Cu–O"}, {"frequency_cm-1": 785, "symmetry": "Ag", "allowed_in": "Raman", "gruneisen_parameter": 0.09, "slope_cm-1_per_GPa": 0.9, "kinetic_energy_and_motion": "O 96%; stretches W–O and Cu–O"}, {"frequency_cm-1": 788, "symmetry": "Au", "allowed_in": "infrared", "gruneisen_parameter": 0.36, "slope_cm-1_per_GPa": 3.6, "kinetic_energy_and_motion": "O 90%; stretches W–O"}, {"frequency_cm-1": 800, "symmetry": "Ag", "allowed_in": "Raman", "gruneisen_parameter": 0.28, "slope_cm-1_per_GPa": 2.9, "kinetic_energy_and_motion": "O 92%; stretches W–O"}, {"frequency_cm-1": 874, "symmetry": "Au", "allowed_in": "infrared", "gruneisen_parameter": 0.18, "slope_cm-1_per_GPa": 2.0, "kinetic_energy_and_motion": "O 98%; stretches W–O"}, {"frequency_cm-1": 913, "symmetry": "Ag", "allowed_in": "Raman", "gruneisen_parameter": 0.14, "slope_cm-1_per_GPa": 1.6, "kinetic_energy_and_motion": "O 97%; stretches W–O"}], "bulk_modulus_GPa": 80, "percent_change_of_axes_for_1_percent_of_volume": {"a": 0.29, "b": -0.02, "c": 0.59}}, "ground_state": {"method": "r²SCAN", "program": "our DFT code", "energy_above_hull_meV_per_atom": 35, "magnetic_order_without_4f_moments": "none"}, "notes_on_the_results": {"notes": ["Its harmonic spectrum, by frozen waves, has a mode of 53i cm⁻¹ at q = (1/2, 0, 1/2), so the crystal may distort at 0 K, and all of this is for the undistorted structure."]}, "run_times": {"this_property": ["Our DFT code, r²SCAN relaxation in a fixed cell, 11 runs (12 atoms, 240 k-points): from 15 s (1 step) to 36 s (6 steps) on 16 vCPUs (AMD EPYC), summing to 4.8 min.", "Our DFT code, r²SCAN DFPT Γ-point phonons with their ground state, 3 runs (12 atoms, 120 k-points): 12 to 17 min each on 16 vCPUs (Intel Xeon), summing to 40 min.", "Together these used 12 vCPU-hours."]}}